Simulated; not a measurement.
{"material": "amorphous Al₆₀Ca₄₀ oxide", "family": "silicate glasses and oxynitrides", "design": {"base": "Al", "second": "Ca", "second_percent": 40, "third": null, "third_percent": 0, "fourth": null, "fourth_percent": 0, "nitrogen": 0}, "nominal_atomic_percent": {"Al": 26.09, "Ca": 17.39, "O": 56.52}, "method": "One cell of this glass, which learned potentials quenched from the melt and DFT then relaxed. One cell's values scatter about the glass's. Springs kept the hot anions from pairing. So fast a quench leaves more disorder than a real glass has, and the composition may really crystallise or unmix. VASP then calculated the cells in r²SCAN+rVV10 at one k-point, without spin. A cell counts as relaxed if no force is over 0.15 eV/Å. A learned potential proposes how the ions follow a strain or a field, and directions in which it slides are pinned. That can leave one cell's modulus a fifth too high. The moduli are Voigt's averages, an upper bound. Neighbours are counted within 1.32 times the cation's usual distance to its three nearest anions, and their means are over the cations. The mean bond length averages each kind of bond's median. The formation energy is from the elements' crystals and molecules, whose runs had their own cutoff and k-meshes, with no correction. The electrons' responses are plain r²SCAN's. The spectrum is of independent electrons on a finer mesh, with the empty bands raised by HSE06's shift. Tauc's line is fitted where α is 30,000 to 200,000 per cm, and no gap is given where it ends well below the cells' lowest transitions. The index is at 633 nm, from ε∞ in a finite field, with that spectrum's dispersion.", "check_against_measurements": {"summary": "Against measurements on dense films and bulk glasses of oxides and oxynitrides, this method's mean error, and its root-mean-square error in a change, were: density 1% low and 5% (45 cases); Young's modulus 18% low and 21% (29 cases); index 1% high and 3% (34 cases); dielectric constant κ 3% low and 37% (76 cases); Tauc gap 13% low and 23% (31 cases, and 1 with no value). Over amorphous materials of all sorts, they were 1% high and 2% for 50 bond lengths, and 1% high and 13% for 53 coordination numbers. No formation energy or thermal conductivity was compared.", "properties": {"density": {"bar": "met", "least_change_taken_as_resolved": "12%"}, "Young's modulus": {"bar": "missed, with an error in a change of 21% (23% among films), against a bar of 11% and 64% for predicting no change", "least_change_taken_as_resolved": "26%"}, "refractive index": {"bar": "missed, with an error in a change of 4.1% among films, against a bar of 3.5% and 19% for predicting no change", "least_change_taken_as_resolved": "7%"}, "dielectric constant κ": {"bar": "missed, with an error in a change of 37% (45% among films), against a bar of 15% and 90% for predicting no change", "least_change_taken_as_resolved": "45%"}, "Tauc gap": {"bar": "missed, with an error in a change of 23%, against a bar of 9% and 39% for predicting no change", "least_change_taken_as_resolved": "26%"}, "mean bond length": {"bar": "missed, with an error in a change of 2.7% among films, against a bar of 2% and 22% for predicting no change", "least_change_taken_as_resolved": "4%"}, "mean coordination number": {"bar": "missed, with an error in a change of 13% (15% among films), against a bar of 10% and 69% for predicting no change", "least_change_taken_as_resolved": "17%"}}}, "atoms_in_the_cell": {"Al": 26, "Ca": 17, "O": 56}, "density_g_per_cm3": 2.995, "youngs_modulus_gpa": 101.777, "mean_coordination": 5.093, "mean_bond_length_angstrom": 2.089, "formation_energy_ev_per_atom": -3.29, "bulk_modulus_gpa": 88.243, "shear_modulus_gpa": 38.913, "failures": [], "structure_from_the_learned_potential": {"cubic_cell_side_angstrom": 10.801, "positions_angstrom": {"Al": [[8.477, 6.746, 0.442], [9.944, 10.09, 8.731], [9.187, 2.801, 5.842], [1.514, 7.807, 8.588], [5.055, 6.016, 4.701], [6.236, 2.024, 2.552], [6.427, 4.532, 0.534], [3.084, 6.335, 7.069], [1.054, 2.366, 0.506], [0.565, 9.697, 3.868], [5.509, 10.326, 7.479], [5.22, 4.149, 8.423], [10.644, 2.196, 8.507], [6.065, 10.064, 1.473], [5.59, 10.307, 4.315], [2.216, 10.345, 10.628], [0.13, 8.457, 6.419], [3.214, 1.265, 8.229], [0.662, 2.14, 3.428], [2.741, 4.239, 4.985], [7.518, 9.328, 9.678], [7.474, 5.124, 6.156], [0.985, 6.87, 0.089], [0.997, 6.38, 3.027], [8.067, 0.949, 7.831], [5.854, 7.082, 1.736]], "Ca": [[1.109, 1.133, 5.983], [8.396, 0.463, 4.071], [3.22, 9.015, 5.932], [7.526, 7.951, 6.975], [2.129, 4.119, 8.772], [4.79, 7.478, 9.651], [5.409, 1.491, 10.174], [3.272, 0.935, 2.69], [8.997, 4.085, 2.706], [10.541, 5.531, 6.042], [8.679, 7.691, 3.713], [3.6, 4.697, 2.016], [5.594, 2.321, 6.108], [8.966, 1.164, 0.454], [3.292, 8.311, 2.487], [10.764, 9.37, 1.165], [8.5, 4.282, 8.963]], "O": [[1.638, 1.938, 7.988], [2.242, 4.763, 6.59], [0.975, 9.723, 5.583], [1.152, 8.15, 3.28], [1.584, 8.583, 10.302], [3.995, 6.933, 5.717], [6.708, 6.389, 5.236], [9.748, 9.712, 3.185], [1.164, 0.473, 3.441], [10.169, 7.158, 0.66], [5.197, 8.577, 1.071], [0.159, 8.855, 8.134], [1.232, 6.199, 9.316], [6.196, 3.714, 9.824], [4.514, 4.289, 4.809], [5.282, 0.865, 1.594], [7.966, 1.908, 2.37], [4.151, 5.527, 8.384], [3.18, 7.941, 8.08], [2.57, 10.06, 1.454], [2.161, 5.363, 3.808], [4.164, 2.743, 8.325], [2.654, 2.764, 1.062], [6.091, 9.758, 5.908], [3.955, 9.878, 3.985], [10.252, 0.653, 7.677], [5.792, 1.312, 4.137], [0.301, 3.195, 9.924], [6.96, 10.546, 0.043], [5.947, 9.059, 8.607], [10.152, 3.375, 7.198], [8.556, 5.841, 7.312], [3.444, 0.288, 9.651], [6.435, 4.125, 7.161], [8.426, 4.149, 5.049], [5.336, 5.902, 0.521], [9.441, 8.011, 5.759], [9.346, 9.871, 10.345], [10.21, 5.866, 3.536], [8.76, 1.984, 9.138], [8.172, 4.954, 0.43], [5.852, 3.613, 1.915], [7.569, 7.067, 1.916], [1.284, 7.16, 6.717], [10.77, 2.665, 1.909], [2.071, 2.696, 4.397], [8.274, 9.942, 8.095], [1.903, 6.319, 1.436], [6.292, 0.981, 8.067], [0.766, 0.635, 10.755], [4.847, 6.598, 3.061], [10.176, 2.073, 4.614], [3.894, 0.239, 6.957], [7.665, 7.584, 9.936], [8.016, 1.567, 6.179], [6.76, 9.779, 3.094]]}}, "structure_relaxed_by_dft": {"cubic_cell_side_angstrom": 10.811, "positions_angstrom": {"Al": [[8.485, 6.745, 0.445], [9.957, 10.1, 8.749], [9.19, 2.804, 5.839], [1.515, 7.816, 8.591], [5.06, 6.029, 4.707], [6.236, 2.027, 2.556], [6.428, 4.535, 0.534], [3.089, 6.342, 7.081], [1.048, 2.369, 0.495], [0.578, 9.707, 3.868], [5.512, 10.334, 7.492], [5.227, 4.152, 8.433], [10.651, 2.196, 8.51], [6.07, 10.075, 1.475], [5.601, 10.317, 4.323], [2.208, 10.353, 10.639], [0.129, 8.472, 6.425], [3.214, 1.266, 8.239], [0.669, 2.152, 3.434], [2.753, 4.245, 4.994], [7.526, 9.334, 9.693], [7.479, 5.134, 6.16], [0.99, 6.873, 0.088], [1.005, 6.383, 3.037], [8.077, 0.944, 7.834], [5.856, 7.087, 1.735]], "Ca": [[1.108, 1.133, 5.988], [8.414, 0.464, 4.063], [3.228, 9.024, 5.927], [7.541, 7.96, 6.988], [2.137, 4.12, 8.781], [4.786, 7.493, 9.656], [5.409, 1.492, 10.188], [3.267, 0.927, 2.682], [9.013, 4.086, 2.71], [10.555, 5.535, 6.049], [8.695, 7.7, 3.714], [3.594, 4.695, 2.01], [5.615, 2.321, 6.115], [8.969, 1.164, 0.457], [3.294, 8.313, 2.486], [10.768, 9.368, 1.16], [8.501, 4.28, 8.965]], "O": [[1.638, 1.942, 7.994], [2.245, 4.772, 6.599], [0.983, 9.735, 5.587], [1.164, 8.15, 3.306], [1.582, 8.588, 10.308], [3.994, 6.941, 5.72], [6.711, 6.405, 5.249], [9.769, 9.723, 3.184], [1.17, 0.482, 3.457], [10.178, 7.153, 0.66], [5.199, 8.587, 1.078], [0.165, 8.87, 8.141], [1.245, 6.203, 9.32], [6.199, 3.711, 9.835], [4.528, 4.301, 4.826], [5.282, 0.865, 1.598], [7.969, 1.907, 2.364], [4.157, 5.532, 8.394], [3.182, 7.95, 8.081], [2.537, 10.061, 1.464], [2.171, 5.364, 3.81], [4.167, 2.746, 8.333], [2.653, 2.771, 1.046], [6.096, 9.769, 5.918], [3.965, 9.884, 3.98], [10.262, 0.649, 7.683], [5.796, 1.315, 4.143], [0.302, 3.201, 9.923], [6.961, 10.557, 0.042], [5.952, 9.07, 8.624], [10.155, 3.375, 7.198], [8.572, 5.845, 7.315], [3.441, 0.291, 9.666], [6.451, 4.127, 7.175], [8.419, 4.149, 5.048], [5.336, 5.908, 0.519], [9.443, 8.04, 5.762], [9.346, 9.873, 10.361], [10.223, 5.869, 3.545], [8.773, 1.98, 9.145], [8.174, 4.954, 0.43], [5.852, 3.614, 1.915], [7.574, 7.068, 1.921], [1.278, 7.168, 6.723], [10.784, 2.663, 1.909], [2.078, 2.703, 4.409], [8.284, 9.952, 8.113], [1.91, 6.335, 1.443], [6.301, 0.979, 8.075], [0.756, 0.637, 10.752], [4.852, 6.605, 3.064], [10.183, 2.087, 4.61], [3.897, 0.234, 6.97], [7.671, 7.588, 9.953], [8.025, 1.561, 6.179], [6.774, 9.799, 3.095]]}}, "run_times": ["melt and quench on the learned potential PET-MAD-S 1.6 (with VASP's single points, to correct its pressure), 6 runs (99 to 101 atoms): 5,315 to 8,053 s each on 4 vCPUs (AMD EPYC, Intel Xeon).", "r²SCAN+rVV10 relaxation in VASP, 6 runs (99 to 101 atoms): 225 to 572 s each on 16 vCPUs (AMD EPYC, Intel Xeon).", "r²SCAN response to a field in VASP, 4 runs (99 to 101 atoms): 1,117 to 1,870 s each on 16 vCPUs (AMD EPYC, Intel Xeon).", "r²SCAN+rVV10 force constants in VASP, 4 runs (99 to 101 atoms): 457 to 739 s each on 16 vCPUs (AMD EPYC).", "r²SCAN+rVV10 elastic constants in VASP, 6 runs (99 to 101 atoms): 640 to 1,029 s each on 16 vCPUs (AMD EPYC, Intel Xeon).", "HSE06 levels in VASP, 4 runs (99 to 101 atoms): 104 to 206 s each on 16 vCPUs (AMD EPYC, Intel Xeon).", "r²SCAN optical spectrum in VASP, 4 runs (99 to 101 atoms): 386 to 525 s each on 16 vCPUs (AMD EPYC, Intel Xeon)."]}